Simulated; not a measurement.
{"formula": "HfZrO4", "space_group": "P-1", "property": "a dopant's or impurity's charge states, levels and formation energy", "of": {"defect": "interstitial H"}, "series": ["Guests between the atoms in HfZrO4 (P-1)", "H between the atoms in different crystals"], "results": {"r²SCAN": {"method": {"name": "r²SCAN supercell at one k-point, searched from several starting structures in PBEsol, corrected for its size, and set against HSE06's band edges, with the energies of the states that are stable or nearly so from a larger supercell of 144 atoms", "program": "VASP 6.6.1 for the supercells and the alignment of the band edges, and our DFT code for the host's permittivities, gap in HSE06 and competing phases, with our own scripts for the search, the relaxations and the size correction", "known_error": "As it's run here, 10 levels of interstitial hydrogen were 0.07 eV from measured ones on average, or 25% of their mean depth, and mostly too deep. The tests of the method as it's run here weren't blind: the calculation, and our rules for which values count, were refined after results on those cases had been seen, though nothing was fitted to them. With earlier builds and no larger supercell, a blind test passed our mark on hydrogen in eight semiconductors, whose depths were 0.07 eV from measured ones on average (17% of the mean depth). In wide gaps hydrogen came out deep where a shallow state is also seen. Formation energies were checked only for 8 interstitial 3d metals in Si, and were 0.43 eV (16%) from measured ones on average, and mostly too low.", "formation_energies": "They are VASP's, all lowered by 0.04 eV, which is our DFT code's difference from it on single points at a charge of +1, each with its own elements. That is because VASP's PAW files here are lighter."}, "values": {"host_band_gap_in_HSE06_eV": 5.38, "stable_charges": [1, -1], "transition_levels": [{"charges": "+1/-1", "above_valence_band_eV": 3.9, "below_conduction_band_eV": 1.48}], "formation_energy_with_fermi_level_at_valence_band_top_eV": {"+1": -1.9, "-1": 5.9}, "formation_energy_with_fermi_level_in_mid_gap_eV": 0.79, "growth_for_these_energies": {"favours_the_defect": "most", "chemical_potentials_from_elements_at_0_K_eV": {"H": -0.71}, "in_equilibrium_with": ["H₂ gas at 1000 K and 1 bar"]}}, "bader_charges": {"method": "Bader's partition of r²SCAN's density in our DFT code, on VASP's structures and spins, in units of e. They are usually much smaller than formal charges.", "by_the_cell's_charge": {"+1": {"guest": 0.59, "nearest_neighbours": [{"element": "O", "count": 1, "mean_charge": -1.31, "in_the_perfect_crystal": -1.33}]}, "−1": {"guest": -0.52, "nearest_neighbours": [{"element": "Hf", "count": 1, "mean_charge": 2.66, "in_the_perfect_crystal": 2.73}, {"element": "Zr", "count": 2, "mean_charge": 2.64, "in_the_perfect_crystal": 2.69}, {"element": "O", "count": 4, "mean_charge": -1.34, "in_the_perfect_crystal": -1.35}]}}}, "second_code": {"method": "Our DFT code repeated the stable states in r²SCAN as single points on VASP's structures and spins, with its own PAW files and its own energies of the elements. It then searched each for a lower electronic state, with the spin free and the atoms held. The structures, the band edges, any change in a larger supercell and any hydrogen-like estimate are taken from the first calculation, so those aren't checked.", "levels_above_valence_band": {"(+1/−1)": {"VASP_eV": 3.9, "dft_eV": 3.94, "difference_as_percent_of_the_gap": 0.7}}, "formation_energy_from_the_elements_in_mid_gap": {"VASP_eV": 0.12, "dft_eV": 0.08, "difference_as_percent": -31.6}, "search_by_charge": {"+1": "It found no state more than 0.05 eV lower.", "−1": "It found no state more than 0.05 eV lower."}}}, "HSE06": {"method": {"name": "HSE06 supercell at one k-point, with the atoms relaxed from where r²SCAN left them after a search in PBEsol, and corrected for its size, with r²SCAN's changes of energy in a larger supercell of 144 atoms", "program": "Our DFT code, after the semilocal runs in VASP 6.6.1, with our own scripts for the search, the relaxations and the size correction", "known_error": "As it's run here, 10 levels of interstitial hydrogen were 0.06 eV from measured ones on average, or 23% of their mean depth. The tests of the method as it's run here weren't blind: the calculation, and our rules for which values count, were refined after results on those cases had been seen, though nothing was fitted to them. With an earlier build of VASP, no larger supercell and the atoms held, a blind test passed our mark on hydrogen in eight semiconductors, whose depths were 0.09 eV from measured ones on average (20% of the mean depth). In wide gaps hydrogen came out deep where a shallow state is also seen."}, "values": {"host_band_gap_eV": 5.45, "stable_charges": [1, -1], "transition_levels": [{"charges": "+1/-1", "above_valence_band_eV": 4.05, "below_conduction_band_eV": 1.4}]}}, "DD-RSH-CAM": {"method": {"name": "DD-RSH-CAM supercell at one k-point, with the atoms relaxed from where r²SCAN left them after a search in PBEsol, and corrected for its size, with r²SCAN's changes of energy in a larger supercell of 144 atoms", "program": "Our DFT code, after the semilocal runs in VASP 6.6.1, with our own scripts for the search, the relaxations and the size correction", "known_error": "As it's run here, 10 levels of interstitial hydrogen were 0.18 eV from measured ones on average, or 67% of their mean depth, and mostly too deep. We count that as a miss. The tests of the method as it's run here weren't blind: the calculation, and our rules for which values count, were refined after results on those cases had been seen, though nothing was fitted to them. With an earlier build of VASP, no larger supercell and the atoms held, a blind test passed our mark on hydrogen in eight semiconductors, whose depths were 0.13 eV from measured ones on average (29% of the mean depth). In wide gaps hydrogen came out deep where a shallow state is also seen."}, "values": {"host_band_gap_eV": 6.53, "stable_charges": [1, -1], "transition_levels": [{"charges": "+1/-1", "above_valence_band_eV": 4.79, "below_conduction_band_eV": 1.74}]}}}, "agreement": "The functionals r²SCAN, HSE06 and DD-RSH-CAM agree that this defect can turn positive (a donor level) or negative (an acceptor level), and that it is stable at a charge of +1 and −1. A level counts here however deep it is, and needn't dope the crystal. The one level that can be compared is (+1/−1): r²SCAN, HSE06 and DD-RSH-CAM put it 72%, 74% and 73% of the way up their gaps, and differ by 2% of the gap. These results aren't independent: the hybrids start from r²SCAN's structures and spins, or from each other's, and try no other charge, and r²SCAN takes HSE06's band edges.", "formation_energy_from_the_elements_in_mid_gap": {"about": "The guest comes from its element at 0 K, and any atom that it replaces returns to its own, so no compound limits their chemical potentials. The Fermi level is in the middle of HSE06's gap, and each method has its own lowest charge there. The elements have r²SCAN's structures and magnetic orders in each method, but for weak moments and moves worth under 0.05 eV, and any change that r²SCAN found in a larger supercell is added in each. Unless it's noted otherwise, the r²SCAN and rev-vdW-DF2 values are VASP's, shifted by our DFT code's difference from it on single points in r²SCAN. The HSE06 value comes from the same code and supercells as its levels, with no dispersion forces. The rev-vdW-DF2 value comes from single points in VASP on r²SCAN's structures and spins, at each charge within 0.5 eV of the lowest in r²SCAN. HSE06's and rev-vdW-DF2's formation energies haven't been checked against measurements.", "r²SCAN": {"program": "VASP, shifted towards our DFT code", "charge": 1, "energy_eV": 0.08}, "HSE06": {"program": "our DFT code", "charge": 1, "energy_eV": -0.01, "by_charge_with_fermi_level_at_valence_band_top_eV": {"+1": -2.73, "−1": 5.37}}, "rev-vdW-DF2": {"program": "VASP, shifted towards our DFT code", "charge": 1, "energy_eV": 0.16}, "agreement": {"on_the_sign": "too near zero to tell", "spread_eV": 0.17}}, "explaining_quantities": {"about": "These are for the first supercell, and the charges that came out stable, except those whose energy is only an estimate. Each functional relaxes from the last one's structure, and stops once it's predicted to gain under 8 meV more (16 in r²SCAN, after its first step), so distances may be a few hundredths of an Å off its own minimum, or still the last one's. One k-point can split bonds that should be equal, by as much as 6% for a soft centre in a narrow gap, and so a splitting of that size doesn't show a real distortion. A guest's move off its site may be false too. Orbitals are Kohn–Sham ones at the supercell's one k-point, which misses the band edges, and count from that functional's own valence-band top with no correction for the cell's charge, so they aren't transition levels. The nearest atoms needn't all be bonded.", "host_band_edges_on_r²SCAN's_structure_with_the_mean_potentials_aligned": {"r²SCAN": {"valence_band_top_eV": 0.0, "conduction_band_bottom_eV": 4.29}, "HSE06": {"valence_band_top_eV": -0.7, "conduction_band_bottom_eV": 4.68}}, "host_static_permittivity_in_r²SCAN_principal_values": [15.5, 19.6, 21.4], "r²SCAN": {"moments_and_shares": "within VASP's atomic spheres", "by_charge": {"+1": {"no_atom_moved_in_this_functional": true, "nearest_atoms_Å": {"O": [1.0, 1.88, 2.22], "Hf": [2.34]}, "largest_move_of_a_host_atom_Å": 0.22, "the_cell's_moment_μB": 0, "highest_filled_orbital": {"eV": -0.1, "percent_on_the_guest": 0}, "lowest_empty_orbital": {"eV": 4.47, "percent_on_the_guest": 0}}, "-1": {"no_atom_moved_in_this_functional": true, "nearest_atoms_Å": {"Hf": [2.01], "Zr": [2.09, 2.29], "O": [2.12, 2.14, 2.16, 2.32]}, "largest_move_of_a_host_atom_Å": 0.35, "the_cell's_moment_μB": 0, "highest_filled_orbital": {"eV": 0.99, "percent_on_the_guest": 23}, "lowest_empty_orbital": {"eV": 4.52, "percent_on_the_guest": 0}}}}, "HSE06": {"moments_and_shares": "Hirshfeld's and Voronoi's, in our DFT code", "by_charge": {"+1": {"nearest_atoms_Å": {"O": [0.98, 1.89, 2.25], "Hf": [2.34]}, "largest_move_of_a_host_atom_Å": 0.23, "the_cell's_moment_μB": 0, "highest_filled_orbital": {"eV": -0.09, "percent_on_the_guest": 0}, "lowest_empty_orbital": {"eV": 5.66, "percent_on_the_guest": 1}}, "-1": {"nearest_atoms_Å": {"Hf": [2.01], "Zr": [2.08, 2.31], "O": [2.12, 2.16, 2.16, 2.3]}, "largest_move_of_a_host_atom_Å": 0.36, "the_cell's_moment_μB": 0, "highest_filled_orbital": {"eV": 1.15, "percent_on_the_guest": 38}, "lowest_empty_orbital": {"eV": 5.7, "percent_on_the_guest": 0}}}}, "DD-RSH-CAM": {"moments_and_shares": "Hirshfeld's and Voronoi's, in our DFT code", "by_charge": {"+1": {"nearest_atoms_Å": {"O": [0.96, 1.9, 2.29], "Hf": [2.33]}, "largest_move_of_a_host_atom_Å": 0.24, "the_cell's_moment_μB": 0, "highest_filled_orbital": {"eV": -0.11, "percent_on_the_guest": 0}, "lowest_empty_orbital": {"eV": 6.72, "percent_on_the_guest": 1}}, "-1": {"nearest_atoms_Å": {"Hf": [2.03], "Zr": [2.11, 2.31], "O": [2.14, 2.16, 2.16, 2.31, 2.52]}, "largest_move_of_a_host_atom_Å": 0.34, "the_cell's_moment_μB": 0, "highest_filled_orbital": {"eV": 1.41, "percent_on_the_guest": 42}, "lowest_empty_orbital": {"eV": 6.79, "percent_on_the_guest": 0}}}}}, "structure": {"host": {"relaxed_in": "r²SCAN", "relaxed_by": "our DFT code", "cell": {"a": 5.133, "b": 5.204, "c": 5.312, "alpha": 89.89, "beta": 80.57, "gamma": 89.85}, "sites": [["Hf", "2i", 0.2229, 0.4587, 0.2084], ["Zr", "2i", 0.2246, 0.0427, 0.7095], ["O", "2i", 0.0505, 0.7554, 0.9784], ["O", "2i", 0.052, 0.7403, 0.4782], ["O", "2i", 0.4289, 0.167, 0.3435], ["O", "2i", 0.4318, 0.3345, 0.8447]], "starting_structure": "an ordered model of a disordered alloy, made by putting other elements into a structure from the Materials Project or the Crystallography Open Database and relaxing it with the learned potential PET-OMat"}, "defect_in_r²SCAN": {"supercell_vectors_Å": [[-6.006, 5.199, -5.218], [-6.042, -5.209, -5.214], [-3.35, 0.023, 10.493]], "the_16_nearest_atoms_from_the_guest_by_charge_Å": {"+1": [["O", -0.37, 0.82, -0.43], ["O", -0.98, -1.55, 0.42], ["O", 1.38, -1.19, -1.27], ["Hf", -2.32, -0.13, -0.28], ["O", 1.82, -1.11, 1.34], ["Hf", 0.33, 0.3, -2.53], ["O", -1.43, -0.72, -2.17], ["Zr", 0.83, 2.59, 0.18], ["O", 1.83, 1.46, -1.49], ["O", 0.06, 1.87, 2.07], ["Zr", 0.74, -2.72, 0.14], ["O", 2.36, 1.37, 1.12], ["Hf", 2.99, -0.09, -0.3], ["Hf", 1.22, 0.34, 2.78], ["O", -0.52, -0.73, 3.05], ["O", -2.8, 1.35, 1.14]], "-1": [["Hf", 0.09, 1.97, 0.39], ["Zr", -0.37, -0.08, -2.06], ["O", -1.73, 1.08, -0.58], ["O", 1.47, 0.8, 1.34], ["O", -1.1, -1.68, -0.8], ["Zr", -2.07, -0.49, 0.84], ["O", 0.8, 1.55, -1.53], ["O", -0.53, -1.65, 1.86], ["O", -1.03, 1.04, 2.09], ["O", 1.78, -2.0, 0.16], ["O", 1.37, -1.16, -2.41], ["Zr", 0.55, -0.05, 3.09], ["Hf", 0.06, -3.11, 0.45], ["Zr", 2.99, -0.49, 0.89], ["O", 1.8, 3.19, 0.12], ["O", 2.24, -1.16, 2.77]]}}}, "notes": {"on all the methods": ["Charges from +1 to −1 were calculated, in a supercell of 72 atoms whose images lie 9.5 Å apart. There, at one mean-value k-point, away from Γ, VASP relaxed 58 defect structures with PBEsol, and then, with r²SCAN, the best at each charge that the defect held. A relaxation stops, often at its first step in the second functional, once it is predicted to gain under 4 meV more in the first or 8 meV in the second (16 after its first step), and that gain is counted. One that runs out of steps may have up to 50 meV left. The size correction (after Kumagai and Oba) uses a static permittivity of 16 to 21 by axis. Of the structures in PBEsol, 24 began from random places, at charges of +1 and −1, and one of these came to no usable end. Where PBEsol left other forms near the best there, the lowest few were relaxed in r²SCAN too. Last, four in PBEsol began from the best structure of a nearby charge. That stage found no clearly lower state that is counted. Since the first supercell's size can decide between close structures, one more of them, at a charge of −1, was relaxed in r²SCAN in a larger one too. No clearly lower state came of that.", "Only its likeliest places and some random ones were calculated, so a lower one may have been missed.", "Only the nearest neighbours are listed, so longer bonds may be left out.", "Every value leaves out spin–orbit coupling, which in r²SCAN hardly changes the host's gap.", "The host was relaxed with its symmetry kept. On a coarser k-mesh that both codes took, VASP's gap with the supercell's PAW files differs from our DFT code's in HSE06 by −0.027 eV (−0.5%), and in DD-RSH-CAM by −0.047 eV (−0.7%). The conduction-band bottom is set by our DFT code's gap, so depths below it from VASP's cells would change by as much against VASP's own.", "DD-RSH-CAM's share of exact exchange comes from the electronic permittivity in r²SCAN, and wasn't made self-consistent. Fitted to the screening in the random-phase approximation on r²SCAN's bands, its inverse range is 1.49 Å⁻¹.", "The search can still miss a lower structure. In 91 settled defects of a random sample, twelve further random starting structures at each charge that they held lowered the least energy at some Fermi level by over 0.1 eV in 11, in r²SCAN's first supercell. The median of those falls was 0.4 eV (17% of the gap), and the largest 1.9 eV. Counting unstable charges too, 27 of 424 states fell by over 0.1 eV. This record's values include no such further random structures.", "To scale any error here, 0.1 eV is 1.9% of this crystal's gap in HSE06. The tests and other runs of ours that the methods' notes cite mostly used earlier builds of the programs."], "on r²SCAN": ["Aligned by the mean electrostatic potential, HSE06's valence-band top lies 0.70 eV below r²SCAN's, and its conduction-band bottom 0.39 eV above r²SCAN's, whose gap is 4.29 eV with the supercell's settings. Unless it is said below, a deep level stays put while those edges move, so its depth changes by that edge's shift.", "With r²SCAN, VASP also relaxed the states that are stable or nearly so in a larger supercell, of 144 atoms whose images lie 12.4 Å apart, and corrected them likewise. That changed their energies by −0.01 eV at +1, −0.01 eV at 0 and −0.01 eV at −1. The results include those changes, while the structures are the first cell's. Any other charge takes the change of the nearest one that was repeated. Counting from the valence-band top, the first cell alone gave (+1/−1) at 3.90 eV.", "The level (+1/−1) takes more than one electron at once (negative U), and there the charge 0 lies 0.94 eV higher with its electron self-trapped (and its self-interaction taken out).", "At a charge of +1, it has 1 O at 1.00 Å. At a charge of −1, it has 1 Hf at 2.01 Å, 2 Zr at 2.09 to 2.29 Å and 4 O at 2.12 to 2.32 Å.", "These further numbers aren't settled. The distortion that traps the electron costs 0.74 eV, so that its light would peak at 4.11 eV.", "With the Fermi level at the valence-band top, the formation energy is 2.95 eV at a charge of 0. By these runs that charge is never stable.", "H₂ is taken as no richer than at 1000 K and 1 bar, and all else is at 0 K. With the Fermi level less than 1.90 eV above the valence-band top its energy is below zero, so it would form until it had pushed the Fermi level back.", "HSE06 often makes so wide a gap too narrow, by a few tenths of an eV or, in the widest, by over 2 eV, so levels may lie further from one edge or both than is given, and one just inside the true gap may be missed. The edges' error also passes into the formation energies of charged states, and of those with a shallow or localised carrier.", "The chemical potentials rest on energies at 0 K in r²SCAN, by our DFT code, of the elements, the host and any competing phases, each relaxed within its symmetry and searched for lower magnetic states in small cells. Those phases were picked from lists of known and predicted crystals by earlier calculations and learned potentials' estimates, so one may have been missed. Unmeasured cells that seem to be only the host with a little of the guest weren't counted."], "on HSE06": ["Our DFT code then relaxed the perfect cell and four of the defect's structures in HSE06, on the same lattice. The perfect cell's atoms moved by up to 0.02 Å, which gained 0.10 eV, and the defect's structures were given the same moves beforehand. The valence-band top and the gap of 5.45 eV are HSE06's by our DFT code for the crystal's own cell, whose atoms were relaxed likewise, but on a k-mesh and with its symmetry kept. That widened the gap by 0.07 eV.", "At each structure's end our DFT code searched for a lower electronic state, with the net spin free. The atoms were held in that search, so it can miss a state that is lower only once they have moved. For the states that count it found none more than 0.03 eV lower.", "With r²SCAN, VASP also relaxed the states that are stable or nearly so in a larger supercell, of 144 atoms whose images lie 12.4 Å apart, and corrected them likewise. That changed their energies by −0.01 eV at +1, −0.01 eV at 0 and −0.01 eV at −1. HSE06 wasn't run in that cell, and its energies at those charges are given the same changes. Any other charge takes the change of the nearest one that was repeated.", "As the Fermi level rises through the gap, the defect's charge goes from +1 to −1. (+1/−1) lies 4.05 eV above the valence-band top and 1.40 eV below the conduction-band bottom. It takes more than one electron at once (negative U), and there the charge 0 lies 1.11 eV higher.", "Counting from the valence-band top, the study from r²SCAN's energies, in HSE06's gap of 5.38 eV on r²SCAN's structure, has (+1/−1) at 3.90 eV.", "At a charge of +1, it has 1 O at 0.98 Å. At a charge of −1, it has 1 Hf at 2.01 Å, 2 Zr at 2.08 to 2.31 Å and 4 O at 2.12 to 2.30 Å.", "The defect's own relaxation in HSE06 gained 0.03 eV at +1, 0.06 eV at 0 and 0.00 eV at −1.", "From H₂ gas at 1000 K and 1 bar, whatever else that would form, H⁺ costs −2.02 eV with the Fermi level at the valence-band top.", "HSE06 often makes so wide a gap too narrow, by a few tenths of an eV or, in the widest, by over 2 eV, so levels may lie further from one edge or both than is given, and one just inside the true gap may be missed."], "on DD-RSH-CAM": ["Our DFT code then relaxed the perfect cell and four of the defect's structures in DD-RSH-CAM, on the same lattice. The perfect cell's atoms moved by up to 0.06 Å, which gained 0.20 eV, and the defect's structures were given the same moves beforehand. The valence-band top and the gap of 6.53 eV are DD-RSH-CAM's by our DFT code for the crystal's own cell, whose atoms were relaxed likewise, but on a k-mesh and with its symmetry kept. That widened the gap by 0.14 eV. DD-RSH-CAM's share of exact exchange falls from 100% at short range to 21% at long range, which is the inverse of the crystal's electronic permittivity, and is half way between at 0.3 Å. Where a band edge is made of d levels whose shell isn't full, DD-RSH-CAM's gap can be far too wide: by 1 to 3 eV in the monoxides from MnO to NiO (Liu et al., 2020, J. Phys.: Condens. Matter 32, 015502). In our tests it is 0.7 eV too wide in TiO₂, whose shell is empty, and in LiCoO₂, whose cobalt has no moment, it is 6.5 eV where HSE06 gives 4.2.", "At each structure's end our DFT code searched for a lower electronic state, with the net spin free. The atoms were held in that search, so it can miss a state that is lower only once they have moved. For the states that count it found none more than 0.03 eV lower.", "With r²SCAN, VASP also relaxed the states that are stable or nearly so in a larger supercell, of 144 atoms whose images lie 12.4 Å apart, and corrected them likewise. That changed their energies by −0.01 eV at +1, −0.01 eV at 0 and −0.01 eV at −1. DD-RSH-CAM wasn't run in that cell, and its energies at those charges are given the same changes. Any other charge takes the change of the nearest one that was repeated.", "As the Fermi level rises through the gap, the defect's charge goes from +1 to −1. (+1/−1) lies 4.79 eV above the valence-band top and 1.74 eV below the conduction-band bottom. It takes more than one electron at once (negative U), and there the charge 0 lies 1.08 eV higher.", "Counting from the valence-band top, the study from r²SCAN's energies, in HSE06's gap of 5.4 eV, has (+1/−1) at 3.90 eV. That puts (+1/−1) 1.48 eV below HSE06's conduction-band bottom.", "At a charge of +1, it has 1 O at 0.96 Å. At a charge of −1, it has 1 Hf at 2.03 Å, 2 Zr at 2.11 to 2.31 Å and 4 O at 2.14 to 2.31 Å.", "The defect's own relaxation in DD-RSH-CAM gained 0.12 eV at +1, 0.18 eV at 0 and 0.01 eV at −1.", "From H₂ gas at 1000 K and 1 bar, whatever else that would form, H⁺ costs −2.80 eV with the Fermi level at the valence-band top."]}, "run_times": ["HSE06 single point, with a search for lower states, in our DFT code (72 atoms): 983 s on 8 vCPUs (Intel Xeon).", "HSE06 relaxation, with a search for lower states, in our DFT code, 5 runs (72 to 73 atoms): 578 to 2,579 s each on 8 vCPUs (AMD EPYC, Intel Xeon).", "HSE06 band edges of the host in our DFT code (12 atoms): 26 s on 16 vCPUs (AMD EPYC).", "HSE06 relaxation of the host's own cell in our DFT code (12 atoms): 180 s on 8 vCPUs (Intel Xeon).", "HSE06 band edges of the host in our DFT code (12 atoms): 40 s on 8 vCPUs (AMD EPYC).", "DD-RSH-CAM single point, with a search for lower states, in our DFT code (72 atoms): 893 s on 8 vCPUs (AMD EPYC).", "DD-RSH-CAM relaxation, with a search for lower states, in our DFT code, 5 runs (72 to 73 atoms): 940 to 5,753 s each on 8 vCPUs (AMD EPYC, Intel Xeon).", "DD-RSH-CAM band edges of the host in our DFT code (12 atoms): 32 s on 16 vCPUs (AMD EPYC).", "DD-RSH-CAM relaxation of the host's own cell in our DFT code (12 atoms): 278 s on 8 vCPUs (Intel Xeon).", "DD-RSH-CAM band edges of the host in our DFT code (12 atoms): 132 s on 8 vCPUs (AMD EPYC).", "HSE06 single point of a reference in our DFT code (2 atoms): 5 s on 8 vCPUs (AMD EPYC).", "DD-RSH-CAM single point of a reference in our DFT code (2 atoms): 17 s on 8 vCPUs (Intel Xeon).", "r²SCAN single point, with a search for lower states, in our DFT code, 3 runs (72 to 73 atoms): 57 to 71 s each on 8 vCPUs (AMD EPYC, Intel Xeon).", "r²SCAN single point of a reference in our DFT code (2 atoms): 4 s on 8 vCPUs (AMD EPYC)."]}